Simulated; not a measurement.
{"step": "H in the N vacancy → the vacancy + H on a nearby anion, in a cell of charge +2", "site": "a vacancy of N", "place": "6.0 Å into the GaN from interface 2, the N face, (000-1), of GaN under Si₃N₄", "stack": "Si₃N₄ on the polar faces of GaN", "series": ["the step H in the N vacancy → the vacancy + H on a nearby anion, in a cell of charge +2, at the N vacancy of GaN in a stack of Si₃N₄ on the polar faces of GaN, by its depth at interface 2, the N face, (000-1), of GaN under Si₃N₄"], "model": "The clean cell has 292 atoms and is 11.5 × 11.5 Å in the plane. It repeats 12 Å of GaN and 11 Å of amorphous Si₃N₄, with no vacuum. In the plane the GaN has r²SCAN's lattice constant (a = 3.184 Å). The film is one small network of about 3.0 g/cm³, which stands in for the glass. 10% of its atoms are H, which its band edges and permittivity leave out. Interface 1 has 13 Ga–N bonds to the film. Interface 2 has seven N–Si bonds to the film, with three threefold N atoms left unbonded to it. Both faces' bonding was chosen by counting electrons, to fill every bond and to offset the crystal's polarisation. In r²SCAN the highest filled level, which lies mostly on N in the film, is 0.4 eV over the channel's valence edge. The cell has one twofold N atom, five fourfold N atoms and one fivefold Si atom. The cell is one of 48 networks that were annealed by switching bonds under a model of springs, with 21 H atoms on chosen sorts of site. The learned potential PET-MAD relaxed the lowest, and r²SCAN chose among eight for a low energy, a clean gap, a small field in the channel and a usual density. The cell was aged until 47 anneals and pushes with PET-MAD proposed nothing that r²SCAN put 0.01 eV lower. r²SCAN then relaxed its atoms and its period. A real interface has many local structures, and this is only one.", "method": "Plane-wave PAW DFT in our DFT code, with waves that fade out about a cutoff of 510 eV and end at 561, the one k-point (¼, ¼, ¼) and 0.01 eV of Gaussian smearing. A model of springs sketched routes for this step, with its possible partners and the sides from which they meet. A learned potential followed those, and proposed 4 routes. The meta-GGA r²SCAN took a single point at each one's top, and relaxed the ends of each, with all atoms free in a fixed lattice. It ran a climbing-image nudged elastic band of five inner images on 3 of them, and the one with about the lowest top is given, with a preference for the named bonds and for low ends. The screened hybrid HSE06 then relaxed that route's ends and band again. The values in the double range-separated hybrid HISS are single points on HSE06's structures. A charge's periodic images are removed by this study's own solution of Komsa and Pasquarello's model for layered dielectrics. A band edge is the bulk's in the same functional, lined up by the potential in its layer. Every functional's start, top and end were solved with a search for lower electronic states. This is one step at one site of one model, and another mechanism can be lower. The energies have no vibrations, tunnelling or temperature.", "known_errors": "Against 10 measured activation energies of H₂'s reaction with dangling bonds and of the H's loss, with zero-point terms, HSE06 was 0.35 eV off on average (16% of their size). That missed our marks, but beat predicting no change between like cases. The others' mean misses were: HISS 0.36 eV (17%), r²SCAN 0.39 eV (18%). At the Si and Ge of a channel, its barriers counted from H₂ in the gas were on average 0.33 eV too low (21%), and its energies to free an H atom 0.48 eV too high (18%). Some of the measured barriers count from H₂ dissolved in the oxide, which could move that first error by 0.1 eV (6%) either way. Those are all in Si, SiGe, SiC or SiO₂, and no other material's, passivant's or step's energy was checked. In 162 cases drawn at random, a wider search from another seed found a top over 0.1 eV lower in r²SCAN for 11, by up to 1.05 eV (65% of its barrier). In 124 cases, VASP's r²SCAN barrier on the same structures differed by 0.01 eV on average (0.9%).", "notes": ["In r²SCAN another route's end, with the products placed otherwise, lies 1.03 eV under this one's, so the barrier from there is that much higher."], "conventions": "The reaction energy is the end's less the start's. Each is this route's own local minimum, with the reactants or the products side by side, and their lowest form can lie well under it. Atoms keep their numbers in the clean stack, but for added ones and the site's own H, which follow those, and z runs across the layers. Each near atom is given in one periodic image, so a bond may cross the cell's edge. An IAO charge is an atom's charge in our DFT code's intrinsic atomic orbitals. This thin cell's gap is wider than the bulk's, so it can hold a carrier on atoms that it would leave in a thick layer.", "bonds_in_HSE06": {"broken": ["Ga88–H293"], "formed": ["N33–H293"]}, "barrier_eV": {"HSE06": 2.29, "HISS": 2.57, "r²SCAN": 2.19}, "reverse_barrier_eV": {"HSE06": 0.94, "HISS": 1.04, "r²SCAN": 0.79}, "reaction_energy_eV": {"HSE06": 1.35, "HISS": 1.53, "r²SCAN": 1.41}, "agreement_of_the_functionals": {"spread_of_the_barrier": "0.38 eV, or 17% of HSE06's barrier", "all_give_the_reaction_energy_one_sign": true}, "paths": {"HSE06": {"distance_along_it_angstrom": [0.0, 0.46, 1.24, 1.4, 1.88, 2.55, 2.86], "uncorrected_energy_eV": [0.0, 0.1, 0.99, 1.33, 2.3, 1.37, 1.35], "lengths_angstrom": {"N33–H293": [3.28, 2.91, 2.21, 2.05, 1.49, 1.03, 1.02], "Ga47–H293": [2.49, 2.07, 1.82, 1.79, 1.77, 2.01, 2.1], "Ga88–H293": [1.93, 2.25, 2.85, 2.94, 3.19, 3.58, 3.74]}}, "r²SCAN": {"distance_along_it_angstrom": [0.0, 0.47, 0.92, 1.39, 1.92, 2.4, 2.88], "uncorrected_energy_eV": [0.0, 0.09, 0.4, 1.23, 2.2, 1.48, 1.4], "lengths_angstrom": {"N33–H293": [3.29, 2.92, 2.54, 2.09, 1.49, 1.05, 1.03], "Ga47–H293": [2.49, 2.06, 1.88, 1.78, 1.76, 1.93, 2.09], "Ga88–H293": [1.92, 2.24, 2.62, 2.91, 3.18, 3.45, 3.72]}}}, "hydrogen's_vibrations_in_r²SCAN": {"moving_atoms_with_all_others_held": ["H293"], "harmonic_modes_per_cm": {"start": [632, 678, 835], "top": ["1308i", 754, 1446], "end": [683, 791, 3157]}, "zero_point_energy_to_add_eV": {"barrier": {"H": 0.003, "D": 0.002}, "reverse_barrier": {"H": -0.151, "D": -0.107}, "reaction_energy": {"H": 0.154, "D": 0.109}}}, "rates": {"about": "Estimates as (kT/h) exp(−barrier/kT), with any zero-point term above, and with no entropy or tunnelling. They are for atoms that already lie as at that end, so the supply of a reactant isn't in them. A barrier under 0.15 eV has none, nor has a path with no top between its ends, or an end that is held or that lies over a dip. The isotope ratio is from the harmonic partition functions of the modes above. An error of 0.1 eV is a factor of 18 at 125 °C, and of 6 at 400 °C.", "forward at 125 °C": {"log10_per_second": {"HSE06": -16.1, "HISS": -19.7, "r²SCAN": -14.8}, "spread_in_decades": 4.9, "rate_over_that_with_D_for_every_moving_H": 1.2}, "forward at 400 °C": {"log10_per_second": {"HSE06": -4.0, "HISS": -6.1, "r²SCAN": -3.3}, "spread_in_decades": 2.8, "rate_over_that_with_D_for_every_moving_H": 1.3}, "reverse at 125 °C": {"log10_per_second": {"HSE06": 2.9, "HISS": 1.7, "r²SCAN": 4.8}, "spread_in_decades": 3.1, "rate_over_that_with_D_for_every_moving_H": 3.9}, "reverse at 400 °C": {"log10_per_second": {"HSE06": 7.2, "HISS": 6.5, "r²SCAN": 8.4}, "spread_in_decades": 1.9, "rate_over_that_with_D_for_every_moving_H": 2.4}}, "electrons_in_HSE06": {"gap of GaN, eV": 3.21, "start": {"iao_charges": {"H293": -0.17, "Ga88": 0.79, "Ga76": 0.84, "Ga78": 0.84, "Ga47": 0.88, "N33": -0.86}, "localised orbitals over the valence edge of GaN": [{"eV": 3.23, "spin": "both", "filling": 0.0, "largest_shares": {"H293": 0.12, "Ga76": 0.1, "Ga78": 0.06, "N69": 0.04}}]}, "top": {"iao_charges": {"H293": 0.13, "Ga88": 0.75, "Ga76": 0.78, "Ga78": 0.64, "Ga47": 0.8, "N33": -0.82}, "localised orbitals over the valence edge of GaN": [{"eV": 2.43, "spin": "both", "filling": 0.0, "largest_shares": {"H293": 0.16, "Ga76": 0.14, "Ga88": 0.14, "N33": 0.11}}]}, "end": {"iao_charges": {"H293": 0.29, "Ga88": 0.65, "Ga76": 0.71, "Ga78": 0.72, "Ga47": 0.71, "N33": -0.84}, "localised orbitals over the valence edge of GaN": [{"eV": 2.94, "spin": "both", "filling": 0.0, "largest_shares": {"Ga47": 0.19, "Ga78": 0.19, "N43": 0.05, "N93": 0.05}}]}}, "ends_in_HSE06": {"start": [{"atom": "H293", "bonds_angstrom": {"Ga88": 1.93}}, {"atom": "Ga88", "bonds_angstrom": {"N103": 1.903, "N63": 1.907, "N70": 1.91, "H293": 1.93}, "bond_angles_degrees": [101.8, 106.4, 107.9, 112.7, 112.9, 114.0]}, {"atom": "Ga76", "bonds_angstrom": {"N61": 1.888, "N69": 1.897, "N91": 1.901}, "bond_angles_degrees": [113.6, 116.0, 116.4]}, {"atom": "Ga78", "bonds_angstrom": {"N64": 1.889, "N65": 1.891, "N93": 1.892}, "bond_angles_degrees": [114.3, 115.1, 116.3]}, {"atom": "Ga47", "bonds_angstrom": {"N33": 1.862, "N31": 1.865, "N43": 1.895}, "bond_angles_degrees": [117.3, 117.6, 119.2]}, {"atom": "N33", "bonds_angstrom": {"Ga47": 1.862, "Ga49": 1.947, "Ga50": 1.952, "Ga18": 2.008}, "bond_angles_degrees": [98.1, 103.4, 108.8, 111.5, 115.9, 116.9]}], "end": [{"atom": "H293", "bonds_angstrom": {"N33": 1.025}}, {"atom": "Ga88", "bonds_angstrom": {"N103": 1.94, "N63": 1.944, "N70": 1.946}, "bond_angles_degrees": [108.1, 109.4, 110.0]}, {"atom": "Ga76", "bonds_angstrom": {"N61": 1.922, "N69": 1.931, "N91": 1.938}, "bond_angles_degrees": [110.2, 111.3, 112.6]}, {"atom": "Ga78", "bonds_angstrom": {"N93": 1.881, "N65": 1.93, "N64": 1.931}, "bond_angles_degrees": [110.5, 114.0, 116.5]}, {"atom": "Ga47", "bonds_angstrom": {"N31": 1.889, "N43": 1.915, "N33": 1.992}, "bond_angles_degrees": [108.9, 110.0, 117.0]}, {"atom": "N33", "bonds_angstrom": {"H293": 1.025, "Ga47": 1.992, "Ga50": 2.03, "Ga49": 2.063, "Ga18": 2.244}}]}, "near_atoms_in_HSE06_angstrom": {"start": {"H293": [-1.15, -0.25, 1.23], "N33": [0.67, 0.18, -1.47], "Ga47": [-1.12, -0.3, -1.26], "Ga78": [0.88, 0.26, 1.8], "Ga49": [2.0, -1.1, -0.87], "Ga50": [1.13, 2.0, -0.93], "N65": [1.12, 1.98, 1.05], "N64": [1.99, -1.09, 1.09], "N31": [-1.56, -2.09, -1.55], "N43": [-2.43, 1.03, -1.57], "Ga88": [-2.48, 1.04, 1.76], "Ga76": [-1.57, -2.3, 1.83], "N61": [-0.21, -3.35, 1.07], "N63": [-1.95, 2.74, 1.07], "Ga18": [0.71, 0.27, -3.48], "N93": [0.68, 0.19, 3.68], "N2": [-1.14, -0.25, -4.03], "N70": [-4.14, 0.44, 1.04], "N69": [-3.28, -2.6, 1.07], "Ga54": [-3.31, -2.59, -0.9], "Ga55": [-4.19, 0.44, -0.92], "N103": [-2.38, 0.96, 3.65], "Ga28": [-2.45, 1.09, -3.53], "Ga16": [-1.51, -2.17, -3.59], "N5": [1.16, 1.97, -3.98], "N91": [-1.51, -2.1, 3.72], "N4": [1.94, -1.11, -4.05]}, "top, those over 0.1 Å from the start": {"H293": [0.0, 0.0, 0.0], "N33": [0.62, 0.17, -1.35], "Ga47": [-1.26, -0.34, -1.19], "Ga78": [0.76, 0.23, 1.76]}, "end, those over 0.1 Å from the start": {"H293": [0.69, 0.15, -0.29], "N33": [0.62, 0.18, -1.31], "Ga47": [-1.26, -0.32, -0.92], "Ga49": [2.1, -1.19, -0.87], "Ga50": [1.14, 2.11, -0.95], "Ga88": [-2.39, 0.94, 1.69], "Ga76": [-1.55, -2.14, 1.76], "N5": [1.14, 1.96, -3.85]}}, "other_routes_in_r²SCAN": ["Its top lies 0.04 eV over the given one's.", "Its top lies 0.04 eV over the given one's."], "run_times": ["r²SCAN relaxation in our DFT code (292 atoms): 60 s on 16 vCPUs (AMD EPYC).", "r²SCAN single point with a search for lower states in our DFT code, 4 runs (292 atoms): 124 to 484 s each on 16 vCPUs (AMD EPYC, Intel Xeon).", "sketches of the reaction's routes from a model of springs: 4 s on 2 vCPUs (AMD EPYC).", "searches for saddles and their ends with a learned potential, and not DFT (292 atoms): 67 s on one shared H100.", "r²SCAN single point in our DFT code, 4 runs (292 atoms): 43 to 103 s each on 16 vCPUs (AMD EPYC, Intel Xeon).", "r²SCAN relaxation of a reaction's end in our DFT code, 8 runs (292 atoms): 76 to 416 s each on 16 vCPUs (AMD EPYC, Intel Xeon, Intel Xeon 6975P-C).", "r²SCAN elastic band in our DFT code, 3 runs (292 atoms): 1,389 to 1,909 s each on 16 vCPUs (AMD EPYC, Intel Xeon).", "HSE06 relaxation in our DFT code (292 atoms): 520 s on 16 vCPUs (AMD EPYC).", "HSE06 single point with a search for lower states in our DFT code (292 atoms): 599 s on 32 vCPUs (AMD EPYC).", "HSE06 relaxation of a reaction's end in our DFT code, 2 runs (292 atoms): 21 to 43 s each on one H100.", "HSE06 elastic band in our DFT code (292 atoms): 104 s on one H100.", "HSE06 single point with a search for lower states in our DFT code, 3 runs (292 atoms): 38 to 41 s each on one H100.", "HISS single point with a search for lower states in our DFT code, 3 runs (292 atoms): 81 to 91 s each on one H100.", "HISS single point with a search for lower states in our DFT code (292 atoms): 620 s on 32 vCPUs (AMD EPYC).", "r²SCAN displacements of hydrogen in our DFT code, 3 runs (292 atoms): 199 to 694 s each on 16 vCPUs (AMD EPYC, Intel Xeon)."]}